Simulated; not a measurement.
{"series": "Exchange of hydroxide, oxide or water for C₄H₆O₅, to give M(VI) with 1 × L-malate, at a net charge of 0", "what_changes": "the element M", "about": "These values are gathered from the members' own records, and the series may have further members that aren't given here. A pair of members is compared in the methods that have both. The methods disagree on it if two put it in opposite orders, each by more than any stated margin, and it's otherwise too close to tell if one is within that margin. Signs are counted likewise. A percentage is null where the mean size is within the margin. Agreement between methods doesn't show that they're right.", "quantities": [{"quantity": "log₁₀ K of exchange, with 12 outer waters", "methods_and_checks": ["Single points in def2-TZVPD and SMD water, with any CCSD(T) in a local approximation (DLPNO) and near its basis limit, on B3LYP-D4's structures and vibrations of the lowest forms that a learned potential proposed, at 25 °C. Any CCSD(T) has ωB97M-V's outer waters. All methods share their arrangements, which scatter by about 6 kJ/mol a solute, so small differences between members may be chance. We found too few measured constants of this sort to check it. As a rough guide, this is the check of our binding constants. Against 553 binding constants that were measured, or follow from measured constants, ωB97M-V's values with 12 outer waters were 2.5 powers of ten off on average (50% of their mean size), with a mean error of +1.8.", "The local approximation can err more for a metal's oxo ions than for other species. On seven such reactions it was within 0.04 eV of canonical CCSD(T) for four, and off by 1.0, 2.2 and 2.3 powers of ten for the rest, the last being for HMnO₄'s pKa with no outer waters, which it puts at −2.0 against the canonical −4.3 (about 50% off)."], "members": [{"member": "Mo", "note": "[MoO₂(OH)₂(H₂O)] + C₄H₆O₅ ⇌ [MoO₂(C₄H₄O₅)(H₂O)₂] + H₂O.", "ωB97M-V": 4.5, "PBE0-D3(BJ)": 4.1, "r²SCAN-D4": 4.2, "CCSD(T)": 6.0}, {"member": "W", "note": "[WO₂(OH)₂(H₂O)₂] + C₄H₆O₅ ⇌ [WO(C₄H₄O₅)(OH)₂] + 3 H₂O.", "ωB97M-V": 4.9, "PBE0-D3(BJ)": 6.5, "r²SCAN-D4": 5.4}]}, {"quantity": "log₁₀ K of exchange, with no outer waters", "methods_and_checks": ["Single points in def2-TZVPD and SMD water, with any CCSD(T) in a local approximation (DLPNO) and near its basis limit, on B3LYP-D4's structures and vibrations of the lowest forms that a learned potential proposed, at 25 °C. Each species' form was chosen by ωB97M-V, allowing for outer waters, and so needn't be its lowest without them, or in another method. We found too few measured constants of this sort to check it. As a rough guide, this is the check of our binding constants. Against 553 binding constants that were measured, or follow from measured constants, ωB97M-V's values with no outer waters were 9.3 powers of ten off on average (185% of their mean size), with a mean error of +9.3.", "The local approximation can err more for a metal's oxo ions than for other species. On seven such reactions it was within 0.04 eV of canonical CCSD(T) for four, and off by 1.0, 2.2 and 2.3 powers of ten for the rest, the last being for HMnO₄'s pKa with no outer waters, which it puts at −2.0 against the canonical −4.3 (about 50% off)."], "members": [{"member": "Mo", "note": "[MoO₂(OH)₂(H₂O)] + C₄H₆O₅ ⇌ [MoO₂(C₄H₄O₅)(H₂O)₂] + H₂O.", "ωB97M-V": 1.4, "PBE0-D3(BJ)": 1.4, "r²SCAN-D4": 2.2, "LC-ωPBE-D3(BJ)": 1.9, "CCSD(T)": 2.9}, {"member": "W", "note": "[WO₂(OH)₂(H₂O)₂] + C₄H₆O₅ ⇌ [WO(C₄H₄O₅)(OH)₂] + 3 H₂O.", "ωB97M-V": 5.9, "PBE0-D3(BJ)": 7.0, "r²SCAN-D4": 6.5, "LC-ωPBE-D3(BJ)": 7.6}]}, {"quantity": "the product's shortest bond from the centre to that ligand, in Å", "methods_and_checks": ["B3LYP-D4 in C-PCM water, with no outer waters. Each species' form was chosen by ωB97M-V, allowing for outer waters, and so needn't be its lowest without them, or in another method."], "members": [{"member": "Mo", "note": "In [MoO₂(C₄H₄O₅)(H₂O)₂].", "B3LYP-D4": 1.896}, {"member": "W", "note": "In [WO(C₄H₄O₅)(OH)₂].", "B3LYP-D4": 1.924}]}]}